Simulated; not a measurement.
{"formula": "NbCoB", "space_group": "Pnma", "property": "relaxed structure and formation energy", "method": {"name": "r²SCAN", "program": "dft", "known_error": "On magnetic metals in our tests, it missed measured formation enthalpies by 0.08 eV per atom and volumes by 2% on average. Its competing phases and elements may have used any of our builds. Put on one zero, their energies agreed within 0.13 meV per atom in nine of ten, but about one magnetic run in fifty ended in another state."}, "notes": ["A learned potential took the relaxation's first steps, and DFT finished it. No distortion of lower symmetry was looked for, except any that an order of spins or orbitals brings, so the crystal may be unstable against one.", "The hull is built from a list of measured and predicted phases of these elements, in the same method. Most of those were relaxed by a learned potential and then loosely by DFT, which in a few left the potential's cell as it was.", "In our tests the cohesive energies of 22 transition metals missed by 0.4 eV per atom on average, and a compound carries its elements' errors in proportion.", "The states at the Fermi level are averaged over about 0.1 eV.", "The formation energy is relative to bcc Nb, ferromagnetic fcc Co (lower in r²SCAN than its usual form) and α-rhombohedral B.", "r²SCAN puts the magnetic metals Cr, Fe and Co too low in energy beside many of their compounds, so one that has been made can seem unstable, most of all where that element is among its competing phases. In our tests, the formation energies of CoSb, Co₂P, Zr₂Co, HfCo₂, FeGe, FeSi and Cr₃Si lay about 0.1 to 0.2 eV per atom above measured ones, but those of Pt's alloys with Cr or Fe (CrPt₃, FePt, FePt₃ and Fe₃Pt) lay about as far below."], "caution": "Some of these results are doubtful; see the notes after them.", "structure": {"cell": {"a": 5.809, "b": 3.331, "c": 6.728}, "sites": [["Nb", "4c", 0.023, 0.25, 0.1821], ["Co", "4c", 0.1428, 0.25, 0.5602], ["B", "4c", 0.2752, 0.25, 0.8819]], "relaxed_in": "r²SCAN", "before_relaxation": {"source": "a calculated one from the Open Quantum Materials Database", "space_group": "Pnma", "cell": {"a": 5.858, "b": 3.332, "c": 6.782}, "sites": [["Nb", "4c", 0.0238, 0.25, 0.1808], ["Co", "4c", 0.1432, 0.25, 0.56], ["B", "4c", 0.2741, 0.25, 0.8804]]}}, "values": {"formation_energy_eV_per_atom": -0.52, "energy_above_hull_meV_per_atom": 47, "cohesive_energy_eV_per_atom": 6.3, "band_gap_eV": 0.0, "states_at_fermi_level_per_eV_per_atom": 0.67, "unenhanced_sommerfeld_coefficient_mJ_per_K2_per_mol_of_atoms": 1.59, "density_g_per_cm3": 8.3, "volume_Å3_per_atom": 10.85, "magnetic_order": "ferromagnetic", "kind_of_order_is_decided_in_this_method": false, "net_moment_μB_per_formula_unit": 0.36, "dimensions_of_bonding": 3, "is_polar": false, "nearest_neighbours_Å": {"Co–B": 2.11, "Nb–B": 2.44}, "neighbours": {"Nb": "5 B (4 at 2.44 and 1 at 2.50 Å), 6 Co at 2.59 to 2.75 Å and 4 Nb (2 at 2.97 and 2 at 3.04 Å) [1 more B at 3.27 Å]", "Co": "4 B (2 at 2.11, 1 at 2.17 and 1 at 2.30 Å), 2 Co at 2.49 Å and 6 Nb at 2.59 to 2.75 Å [CoB₄ tetrahedron, angles 99 to 117°]", "B": "4 Co (2 at 2.11, 1 at 2.17 and 1 at 2.30 Å) and 5 Nb (4 at 2.44 and 1 at 2.50 Å)"}, "lowest_mixture_of_other_formulas": [{"formula": "NbB", "space_group": "Cmcm", "share_of_atoms": 0.667, "formation_energy_eV_per_atom": -0.851, "structure_is_from": "the Materials Project"}, {"formula": "Co", "share_of_atoms": 0.333}], "energy_above_that_mixture_meV_per_atom": 47}, "notes_on_the_results": {"notes": ["Another structure of this formula, one built by analogy with a form of NbFeB, in space group P-62m, lies 38 meV per atom below the crystal. That structure has a formation energy of −0.558 eV per atom and 11.0 Å³ per atom, and is listed with 9 atoms in its primitive cell. On its own mesh of k-points, that structure's gap is zero in r²SCAN.", "The magnetic order is undecided, since the lowest states are too close to rank with confidence. DFT often gives a metal weak moments that the real one lacks, so this one's may not be real."]}, "run_times": {"relaxation_and_ground_state": ["The learned potential PET-OMat, first guess at the structure, which DFT may not use (12 atoms): 12 s on 4 vCPUs (Intel Xeon).", "r²SCAN single point, 3 runs (12 atoms): from 11 s (360 k-points, light settings) to 35 s (660 k-points) on 4 vCPUs, summing to 61 s.", "r²SCAN single point, 14 runs (spin-polarised): from 8 s (12 atoms, 360 k-points, light settings) to 91 s (24 atoms, 192 k-points, light settings) on 16 vCPUs, summing to 5.8 min.", "r²SCAN relaxation, 4 runs (12 atoms): from 14 s (660 k-points, 5 steps) to 54 s (660 k-points, spin-polarised, 4 steps) on 16 vCPUs (Intel Xeon), summing to 2.1 min.", "r²SCAN single point, 5 runs (24 atoms, spin-polarised, light settings): from 67 s to 3.6 min (both of those: 180 k-points) on 16 vCPUs, summing to 11 min.", "r²SCAN single point with band energies (12 atoms, 660 k-points, bands at 292 k-points, spin-polarised): 38 s on 16 vCPUs (Intel Xeon).", "Together these used 5.3 vCPU-hours."]}}